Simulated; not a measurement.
{"formula": "C14H11ClN2O4S", "space_group": "P2_1", "property": "refractive index and optical absorption", "method": {"name": "r²SCAN+rVV10 by independent particles, moved to HSE06's gap, without excitons, local fields, phonons or spin–orbit coupling", "program": "dft", "known_error": "In our tests on three crystals of molecules or rare-gas atoms the refractive index was 6 to 9% too high, partly because their relaxed cells are denser than the measured ones."}, "notes": ["Local fields, which are strong in a molecule or a molecular ion, would lower the index most along its bonds, and can halve the birefringence, though they hardly changed a carbonate's.", "The onsets rest on HSE06's gap, which is too narrow in such crystals, and leave out excitons, which lower a real edge and so take back much of that error, or reverse it. In our two tests, that gap lay 0.3 and 0.4 eV above the measured edge of absorption.", "Coordinates of k are in the reciprocal axes of the conventional cell.", "The remaining notes are on the crystal's structure and ground state.", "In a crystal of molecules, the gap in r²SCAN+rVV10 was typically 35 to 45% narrower than by G₀W₀ in our tests."], "structure": {"cell": {"a": 8.057, "b": 6.984, "c": 12.166, "beta": 103.46}, "sites": [["C", "2a", 0.0132, 0, 0.4714], ["C", "2a", 0.1142, 0.4663, 0.3522], ["C", "2a", 0.1233, 0.4988, 0.4659], ["C", "2a", 0.247, 0.578, 0.6582], ["C", "2a", 0.2644, 0.4825, 0.315], ["C", "2a", 0.2765, 0.5449, 0.5405], ["C", "2a", 0.2972, 0.269, 0.7718], ["C", "2a", 0.3567, 0.4447, 0.7435], ["C", "2a", 0.366, 0.8728, 0.1381], ["C", "2a", 0.4032, 0.1472, 0.8472], ["C", "2a", 0.4174, 0.5315, 0.3899], ["C", "2a", 0.426, 0.5621, 0.5042], ["C", "2a", 0.4288, 0.699, 0.1075], ["C", "2a", 0.4742, 0.996, 0.2112], ["H", "2a", -0.0057, 0.4286, 0.2948], ["H", "2a", -0.002, 0.5536, 0.6986], ["H", "2a", 0.0316, 0.825, 0.9234], ["H", "2a", 0.0548, 0.0691, 0.9267], ["H", "2a", 0.1664, 0.227, 0.7357], ["H", "2a", 0.2418, 0.8517, 0.6305], ["H", "2a", 0.2623, 0.4567, 0.227], ["H", "2a", 0.3565, 0.011, 0.8699], ["H", "2a", 0.426, 0.1321, 0.2327], ["H", "2a", 0.4531, 0.0978, 0.4391], ["H", "2a", 0.4676, 0.0449, 0.6409], ["O", "2a", 0.051, 0.7879, 0.1346], ["O", "2a", 0.1323, 0.1285, 0.1356], ["O", "2a", 0.1679, 0.9771, 0.5085], ["O", "2a", 0.2834, 0.7665, 0.6962], ["N", "2a", 0.0645, 0.5347, 0.6383], ["N", "2a", 0.1029, 0.9398, 0.9587], ["S", "2a", 0.1478, 0.9363, 0.0949], ["Cl", "2a", 0.3023, 0.5429, 0.0136]], "relaxed_in": "r²SCAN+rVV10", "starting_structure": "a measured one from the Crystallography Open Database"}, "values": {"refractive_index_at_long_wavelengths": 1.8, "electronic_permittivity": 3.22, "refractive_index_at_589_nm": 1.84, "refractive_index_at_589_nm_by_polarisation": {"along b": 1.73, "at 24° from c": 1.81, "at 38° from a": 1.97}, "birefringence_at_long_wavelengths": 0.209, "birefringence_at_589_nm": 0.236, "abbe_number": 23, "onset_of_direct_absorption_at_1_per_μm_eV": 4.4, "onset_above_band_gap_eV": 0.02, "onset_of_direct_absorption_at_10_per_μm_eV": 4.73, "direct_absorption_at_589_nm_per_μm": 0, "efficiency_of_an_ideal_solar_cell_0.5_μm_thick_by_direct_absorption_percent": 0.0}, "ground_state": {"method": "r²SCAN+rVV10", "program": "dft", "energy_above_hull_meV_per_atom": 264, "magnetic_order": "none"}, "notes_on_the_results": {"notes": ["Every transition is moved up by 0.78 eV, which makes the least direct gap 4.40 eV, as in HSE06. That is also its band gap, to within 0.02 eV.", "The transition across r²SCAN+rVV10's least direct gap, at the zone-boundary point k = (0.5, 0, 0), is weak: its Kane energy 2|p|²/m is 0.36 eV, as a mean over polarisations. The first transition at that point whose mean Kane energy is 1 eV or more lies 0.84 eV higher.", "Some polarisation reaches 1 per μm at 4.40 eV, and at 4.58 eV all of them do, a spread of 0.18 eV. The first polarisation lies at 46° from a and the last at 36° from c, 87° apart.", "Up to 11 eV, the mean ε₂, smoothed by 0.1 eV, has peaks of 4.8 at 5.6 eV, 1.3 at 6.6 eV, 1.2 at 7.7 eV and 2.3 at 10.5 eV."]}, "run_times": {"this_property": ["HSE06 single point with band energies (66 atoms, 12 k-points, bands at 6 k-points): 26 s on 32 vCPUs (AMD EPYC).", "r²SCAN+rVV10 single point with independent-particle optics (66 atoms, 24 k-points, 274 bands, k·p interpolation between the k-points): 93 s on 16 vCPUs (Intel Xeon).", "r²SCAN+rVV10 single point with independent-particle optics (66 atoms, 24 k-points, 1 k-point for the optics, 100 empty bands): 73 s on 16 vCPUs (Intel Xeon).", "Together these used 58 vCPU-minutes."]}}